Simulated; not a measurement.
{"material": "amorphous Zn₆₄Ga₃₆ oxide", "nominal_atomic_percent": {"Ga": 16.51, "O": 54.13, "Zn": 29.36}, "how_its_cells_were_made": "The learned potential PET-MAD-S 1.6 cooled 6 melts of about 97 atoms (starting temperature 2800 to 3200 K) at 62 to 71 K/ps, with its pressure corrected to DFT's, to 45% of their starting temperature, and then to 300 K in a few ps. VASP, in r²SCAN+rVV10 without spin, then relaxed each glass's atoms and volume at 0 K. Springs kept the hot anions from pairing. So fast a quench leaves more disorder than a real glass has, and the composition may really crystallise or unmix.", "cell": "Number 1 of 6. One cell's values scatter about the glass's.", "atoms_in_the_cell": {"Ga": 16, "O": 53, "Zn": 29}, "structure": {"method": "A learned potential's quench, last relaxed in r²SCAN+rVV10 by our DFT code.", "cubic_cell_side_angstrom": 10.581, "positions_angstrom": {"Ga": [[10.22, 1.98, 9.43], [1.91, 10.19, 10.07], [4.05, 8.26, 0.65], [0.21, 4.46, 2.74], [0.87, 4.46, 8.26], [6.61, 9.81, 5.92], [4.41, 0.73, 1.4], [0.86, 7.72, 8.05], [9.21, 8.12, 10.23], [7.41, 7.38, 4.49], [9.84, 0.41, 1.23], [1.51, 9.42, 2.83], [5.65, 4.18, 0.78], [6.96, 1.1, 10.51], [3.21, 2.12, 9.12], [1.19, 6.79, 0.41]], "O": [[3.71, 2.05, 0.31], [1.31, 8.49, 9.76], [8.53, 0.75, 2.53], [4.75, 7.95, 9.55], [7.05, 5.64, 8.2], [6.45, 2.54, 0.93], [6.46, 6.05, 5.29], [9.59, 7.93, 8.42], [10.03, 1.94, 4.88], [4.07, 5.98, 7.35], [5.97, 10.4, 0.9], [4.24, 1.38, 3.08], [10.38, 1.56, 7.67], [7.16, 5.29, 0.77], [2.69, 0.44, 8.61], [1.38, 3.66, 3.89], [6.5, 8.51, 7.27], [3.19, 6.58, 4.23], [4.19, 4.32, 1.93], [1.94, 3.99, 6.75], [8.79, 7.5, 5.75], [9.9, 6.55, 0.39], [4.44, 2.76, 7.91], [2.94, 9.33, 4.06], [9.75, 3.82, 9.27], [7.93, 7.39, 2.75], [0.97, 9.28, 6.9], [4.54, 3.85, 5.24], [6.14, 8.73, 4.52], [0.81, 0.5, 2.52], [6.44, 0.56, 8.85], [1.2, 7.79, 2.08], [8.35, 10.44, 5.83], [9.32, 3.77, 1.88], [8.78, 1.28, 10.42], [5.36, 0.52, 5.96], [10.01, 4.72, 6.84], [7.36, 8.17, 10.22], [9.87, 5.8, 3.64], [6.86, 3.82, 3.45], [5.17, 7.91, 2.02], [7.37, 2.96, 6.77], [9.49, 9.19, 1.1], [0.02, 9.07, 4.15], [4.89, 4.94, 9.85], [3.12, 9.88, 0.95], [3.06, 6.71, 0.58], [2.35, 1.25, 5.53], [1.42, 6.09, 9.01], [1.41, 5.01, 1.44], [0.64, 0.85, 10.53], [1.26, 6.81, 6.36], [1.79, 3.27, 9.46]], "Zn": [[1.39, 0.57, 7.09], [9.89, 7.69, 2.67], [6.07, 9.29, 9.07], [5.27, 4.52, 7.99], [5.49, 6.98, 6.67], [1.32, 1.73, 3.9], [6.92, 8.7, 1.58], [7.87, 2.5, 2.47], [3.03, 5.87, 2.46], [7.92, 5.32, 2.65], [6.35, 6.49, 9.96], [2.94, 5.46, 5.79], [5.97, 1.67, 7.38], [8.4, 4.27, 7.83], [3.48, 6.3, 9.21], [8.04, 7.2, 7.55], [8.86, 1.69, 6.43], [4.46, 7.97, 3.79], [9.05, 4.78, 0.22], [1.8, 8.27, 5.26], [10.22, 6.14, 5.5], [3.36, 2.73, 6.2], [2.61, 3.66, 0.74], [9.5, 0.22, 4.06], [9.79, 9.14, 6.12], [0.4, 3.44, 5.65], [4.77, 3.23, 3.43], [6.51, 4.11, 5.34], [3.92, 0.35, 4.69]]}}, "density": {"method": "The volume that VASP's r²SCAN+rVV10 gave after the learned potential's quench.", "known_error": "It was 4% from the measured density (root mean square) in 45 oxide glasses and dense films.", "g_per_cm3": 5.41}, "thermal_conductivity": {"method": "Calculated by the harmonic theory of Allen and Feldman, in r²SCAN+rVV10 without spin, by our plane-wave PAW DFT code. That relaxed the cell's atoms again at its volume, to 0.003 eV/Å, and found its force constants by perturbation theory, at 500 eV and Γ. They were interpolated to 4×4×4 wavevectors, with the long-ranged forces of the Born charges. A mode's diffusivity sums its couplings to the others by the heat flux, and we gave that sum's delta function a Gaussian's standard deviation of 0.97 meV, which is four spacings of the lower half of the modes. The modes have Bose–Einstein statistics, and the structure is frozen at every temperature. Anharmonicity, the long free paths of sound waves, any electrons' heat and a film's interfaces are left out.", "known_error": "It usually reads low, and it failed its check on films. For about 55 bulk oxide glasses at room temperature, it gave a median 0.8 of the measured value, and 0.65 to 1.1 for eight in ten. About a quarter of those were measured as diffusivities, which we multiplied by our own heat capacities. For 19 oxide and nitride films the median was 0.8 too, but that range was 0.5 to 1.6, and it predicted the changes between one laboratory's films no better than assuming none. In–Zn and In–Ga–Zn oxides read 0.45 to 0.75, and no oxide of Hf or Zr could be checked. Other temperatures are nearly unchecked, and the cold values can be much lower still, as Si₃N₄'s was at 100 K.", "at_300_k_w_per_m_k": 0.837, "along_x_y_and_z_at_300_k_w_per_m_k": [0.832, 0.816, 0.863], "by_temperature_w_per_m_k": {"100 K": 0.492, "150 K": 0.635, "200 K": 0.729, "250 K": 0.793, "300 K": 0.837, "400 K": 0.89, "500 K": 0.919, "600 K": 0.936}}, "dielectric_response": {"method": "Perturbation theory in r²SCAN+rVV10 by our DFT code, on a shifted 2×2×2 mesh, with the ions' part from the harmonic modes at Γ. One soft mode can dominate that part in a cell.", "known_error": "These weren't themselves checked against measurements. In 356 oxide cells both constants were a median 2% above those of a method in VASP, whose static constant erred by about 25% against measured oxides. That one was 1.6 to 1.8 times too high for five of nine films with much La or Zr, and only 0.4 to 0.6 of the four highest measured constants, those of Nb₂O₅, SrTa₂O₆, LaLuO₃ and a bismuth borate.", "electronic_dielectric_constant": 3.9, "static_dielectric_constant": 16.1, "mean_born_charges_e": {"Ga": 2.88, "O": -2.02, "Zn": 2.1}}, "run_times": ["r²SCAN+rVV10 relaxation, perturbation theory with a field and Allen–Feldman sums in our DFT code (98 atoms): 501 s on 16 vCPUs (AMD EPYC)."]}